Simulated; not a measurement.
{"formula": "PrNi2", "space_group": "Fd-3m", "property": "electric field gradients and quadrupole couplings", "method": {"name": "r²SCAN", "program": "our DFT code", "known_error": "In our tests on 74 crystals, 83 quadrupole couplings of various elements lay typically 10% from the measured ones, and within 25% four times in five, though small ones can be far off."}, "notes": ["The gradients are for atoms at rest. Vzz is the tensor's principal value of largest size. A coupling is the size of eQVzz/h, for the isotope's tabulated quadrupole moment Q (Stone, IAEA, INDC(NDS)-0833, 2021).", "The gradient at Ni is less sure than the known error says. In our repeats of gradients over 0.3 × 10²¹ V/m² that passed our other checks, our DFT code's and VASP's sizes differed by over a quarter at 17 of 48 sites of Ni and 12 of 44 of Ir, against 4% of all others.", "In our tests on five metals of lanthanides with 4f in the core, each relaxed in both codes, our DFT code's and VASP's gradients at atoms other than the lanthanide and Pt differed by up to a quarter, and small ones and their asymmetries by more.", "Any hyperfine field from the 4f moments of Pr is left out.", "The remaining notes are on the crystal's structure and ground state.", "A real form can lie above another if it is made at high pressure or temperature. DFT can also misrank two forms, as r²SCAN puts rutile above anatase, and hcp Co above bcc.", "Pr is calculated as trivalent, with its 4f electrons held in the core, so their moment and levels are left out. Its PAW file is pslibrary's, regenerated with an added f projector that was set by agreement with VASP."], "values": {"sites": {"Pr": {"Vzz_1e21_V_per_m2": 0.0}, "Ni": {"Vzz_1e21_V_per_m2": -2.59, "asymmetry": 0.0, "Vzz_axis": "along ⟨111⟩", "isotope": "61Ni", "quadrupole_coupling_size_MHz": 10.2, "highest_NQR_line_MHz": 5.08}}}, "structure": {"origin_choice": 2, "cell": {"a": 7.301}, "sites": [["Pr", "8a", 0.125, 0.125, 0.125], ["Ni", "16d", 0.5, 0.5, 0.5]], "relaxed_in": "r²SCAN", "starting_structure": "a calculated one from the Materials Project"}, "ground_state": {"method": "r²SCAN", "program": "our DFT code", "energy_above_hull_meV_per_atom": 32, "magnetic_order_without_4f_moments": "none"}, "notes_on_the_results": {"notes": ["Among the atoms of Ni, Vzz lies along 4 different directions.", "By Löwdin's projections, Ni's d orbitals hold 8.86 electrons, and dxy + dx²−y² − (dxz + dyz)/2 − dz² is +0.09, with z along the axis of Vzz. These counts move charge from anions to cations, so they compare only between sites with like neighbours, and to about 0.03 electron. A positive imbalance makes Vzz more positive, but uneven p orbitals, which aren't counted, often outweigh it.", "The remaining notes are on the crystal's structure and ground state.", "The crystal lies 32 meV per atom above another structure of this formula, one from Alexandria in space group P6/mmm."]}, "run_times": {"this_property": ["Our DFT code, r²SCAN single point with electric field gradients, 2 runs (6 atoms): 9 s (2,000 k-points) and 16 s (16×16×16 k-mesh) on 4 vCPUs (AMD EPYC).", "Our DFT code, r²SCAN single point (6 atoms, 1,024 k-points): 11 s on 4 vCPUs (AMD EPYC).", "Together these used 2.4 vCPU-minutes."]}}